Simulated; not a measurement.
{"formula": "BiVO4", "space_group": "I4_1/amd", "property": "point defect", "of": {"defect": "Pb on Bi's site"}, "method": {"name": "r²SCAN supercell at one k-point, searched from several starting structures in PBEsol, relaxed in VASP, given its energies by single points in our DFT code, corrected for its size, and set against HSE06's band edges", "program": "VASP 6.6.1 for the supercells' structures, with our DFT code for their energies, our DFT code for the band edges and the permittivity, and pydefect 0.10.1 for the correction", "known_error": "Twenty-four acceptors' levels were 0.26 eV from measured ones on average, and mostly too deep; formation energies were 0.5 eV off for Schottky and Frenkel pairs, nearly all in halides, and a like calculation of neutral oxygen vacancies was 0.8 eV off. All those tests but the oxygen vacancies' had VASP's energies for the supercells, and not our DFT code's. The cells weren't relaxed again in our DFT code, which would usually change the energies only slightly. A capture's relaxation and emission peak are more sensitive to that."}, "notes": ["Charges from +1 to −1 were calculated, in a supercell of 48 atoms whose images lie 9.7 Å apart. There, at one mean-value k-point, away from Γ, VASP relaxed nine defect structures with PBEsol, and then, with r²SCAN, the best at each charge that the defect held. A relaxation stops, often at its first step in the second functional, once it is predicted to gain under 4 meV more in the first or 8 meV in the second, and that gain is counted. One that runs out of steps may have up to 50 meV left. The size correction (after Kumagai and Oba) uses a static permittivity of 49 to 52 by axis.", "Spin–orbit coupling is left out, and could move a level in the 6p shell of Pb by half an eV or more, though hardly one in its 6s shell.", "Only the nearest neighbours are listed, so longer bonds may be left out. In such a compound of Bi and V, HSE06's gap may be too wide as well as too narrow, and the levels' depths err with it. The edges' error also passes into the formation energies of charged states, and of those with a shallow or localised carrier.", "The remaining notes are on the crystal's structure and ground state.", "With spin–orbit coupling a gap in r²SCAN is usually too narrow, so it needn't be nearer the real one than the gap without."], "caution": "Some of these results are doubtful; see the notes after them.", "structure": {"origin_choice": 2, "cell": {"a": 7.303, "c": 6.441}, "sites": [["Bi", "4a", 0, 0.75, 0.125], ["V", "4b", 0, 0.25, 0.375], ["O", "16h", 0, 0.0689, 0.2059]], "relaxed_in": "r²SCAN", "starting_structure": "a measured one from the Crystallography Open Database"}, "values": {"host_band_gap_eV": 3.74, "stable_charges": [1, -1], "transition_levels": [{"charges": "+1/-1", "above_valence_band_eV": 0.95, "below_conduction_band_eV": 2.79}], "formation_energy_with_fermi_level_at_valence_band_top_eV": {"+1": 0.42, "0": 1.48, "-1": 2.33}, "formation_energy_with_fermi_level_in_mid_gap_eV": 0.46, "growth_for_these_energies": {"favours_the_defect": "most", "chemical_potentials_from_elements_at_0_K_eV": {"Pb": -2.3, "Bi": -2.37}, "in_equilibrium_with": ["O₂ gas at 1000 K and 1 bar", "solid Pb₂V₂O₇ from the Materials Project"]}, "capture_of_a_carrier": {"charge_before": 0, "captures": "electron", "zero_phonon_line_eV": 2.9, "relaxation_energy_eV": 0.64, "mean_phonon_energy_meV": 71, "huang_rhys_factor": 9.0, "classical_barrier_to_nonradiative_capture_eV": 1.99, "emission_peak_if_radiative_eV": 2.26, "emission_width_at_300_K_eV": 0.54}}, "ground_state": {"method": "r²SCAN", "program": "our DFT code", "energy_above_hull_meV_per_atom": 0, "magnetic_order": "none"}, "notes_on_the_results": {"notes": ["Aligned by the mean electrostatic potential, HSE06's valence-band top lies 0.46 eV below r²SCAN's, and its conduction-band bottom 0.42 eV above r²SCAN's, whose gap is 2.87 eV with the supercell's settings. These values leave out spin–orbit coupling, which narrows the ground state's gap by 0.20 eV. Unless it is said below, a deep level stays put while those edges move, so its depth changes by that edge's shift.", "The formation energies and levels are from single points in our DFT code with r²SCAN, at the same k-point, on the structures that VASP relaxed: the perfect cell's and the defect's at charges of +1, 0 and −1, and also as the trapped hole distorts it. The elements' energies are our DFT code's too, as the chemical potentials are. The structures, the spins, the orbitals that decide which states count and the relaxation that follows a capture are VASP's. So are r²SCAN's own gap and band edges above, and the energy by which the perfect crystal traps a carrier, which therefore compares only roughly with the energies here.", "The level (+1/−1) takes more than one electron at once (negative U), and there the charge 0 lies 0.11 eV higher.", "At a charge of −1, it has 8 O at 2.46 to 2.60 Å, where Bi had 8 O at 2.39 to 2.51 Å. At a charge of +1, it has 8 O at 2.23 to 2.55 Å, where Bi had 8 O at 2.39 to 2.51 Å.", "At a charge of 0 the defect can capture an electron from the conduction-band bottom, which frees 2.90 eV. The atoms then move, by 1.4 amu^½ Å in mass-weighted distance, and give 0.64 eV to phonons, so the emission peaks at 2.26 eV. Of that relaxation, 0.32 eV is the correction for the cell's size, mostly for the ions' polarisation beyond it. The motion and its forces are only those within the cell. By the forces that set off that motion, the phonons' mean energy is 71 meV, and so the Huang–Rhys factor is 9.0. That makes the band 0.50 eV wide at half its height in the cold, and 0.54 eV at 300 K. The two states' parabolas cross 2.0 eV up, which is the classical barrier to capture without light. Any error in HSE06's gap passes into these energies. This capture is at the level (0/−1), 0.84 eV above the valence-band top and 2.90 eV below the conduction-band bottom. That isn't among the levels above, since the state at a charge of 0 misses being stable by 0.11 eV where it comes nearest. In that state, with one unpaired electron, it has 8 O at 2.37 to 2.55 Å, where Bi had 8 O at 2.39 to 2.51 Å. Stiff modes rule the phonons' mean energy, so the Huang–Rhys factor is a lower bound. The electron is taken from its band's edge, though by this method it first traps itself in this crystal, by 0.47 eV, which would lower the zero-phonon line by as much. In our tests in GaN, this method's emission peaks were 0.15 to 0.9 eV too low.", "O₂ is taken as no richer than at 1000 K and 1 bar, and all else is at 0 K. With the Fermi level less than 1.42 eV below the conduction-band bottom its energy is below zero, so it would form until it had pushed the Fermi level back.", "Another form of this crystal is 1 meV per atom lower, so this one may be unstable to a distortion that this supercell can't hold.", "The remaining notes are on the crystal's structure and ground state.", "Without spin–orbit coupling, a wide gap in r²SCAN of an oxide of Bi is typically within about 10% of the measured edge of absorption."]}, "run_times": {"this_property": ["Our DFT code, r²SCAN single point, 6 runs: from 8 s (12 atoms, 4×4×4 k-mesh) to 60 s (48 atoms, 1 k-point, spin-polarised) on 4 vCPUs, summing to 2.9 min.", "Our DFT code, HSE06 single point with band energies (12 atoms, 4×4×4 k-mesh, bands at 3 k-points): 38 s on 16 vCPUs (AMD EPYC).", "Our DFT code, r²SCAN single point with band energies, 2 runs (12 atoms, 5×5×5 k-mesh): 7 s (bands at 4 k-points) and 25 s (bands at 14 k-points) on 4 vCPUs.", "Our DFT code, r²SCAN DFPT Γ-point phonons, permittivity and Born charges with their ground state (12 atoms, 5×5×5 k-mesh, further k-points of its own for the field's response): 34 s on 16 vCPUs (AMD EPYC).", "pydefect, finite-size charge corrections, 15 runs: 2 to 3 s each on 4 vCPUs, summing to 35 s.", "Its runs, timed or not, include those on the perfect crystal, and any on an element, but not those behind its hull of competing phases."]}}